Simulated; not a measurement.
{"formula": "C9H12N4O2S", "space_group": "C2/m", "property": "spin–orbit splittings at the band edges", "method": {"name": "r²SCAN with spin–orbit coupling", "program": "dft", "known_error": "In our tests on 11 semiconductors with no atom heavier than tellurium, r²SCAN's split-off energies were typically 5% under the measured ones (in Carrier and Wei, arXiv:cond-mat/0403409), while its gaps are usually too narrow, and its spin splittings have had only one test against measurement (Sakano et al., arXiv:1205.3005)."}, "notes": ["The bands, and so the gap, were made self-consistent with spin–orbit coupling, with no atom moved.", "The crystal has an inversion, which with time reversal keeps every level twofold, so no band's spins are split.", "Coordinates of k are in the reciprocal axes of the conventional cell.", "The remaining notes are on the crystal's structure and ground state.", "In a crystal of molecules, the gap in r²SCAN+rVV10 was typically 35 to 45% narrower than by G₀W₀ in our tests."], "values": {"r²SCAN_gap_without_the_coupling_eV": 2.86, "r²SCAN_gap_with_the_coupling_eV": 2.86, "valence_top_at": "near k = (0, 0.39, 0)", "conduction_bottom_at": "near k = (0.08, 0.04, −0.38)", "valence_spin_splitting_meV": 0, "valence_spin_splitting_coefficient_α_eV_Å": 0, "conduction_spin_splitting_meV": 0, "conduction_spin_splitting_coefficient_α_eV_Å": 0}, "structure": {"cell": {"a": 17.511, "b": 6.443, "c": 10.937, "beta": 119.59}, "sites": [["C", "4i", 0.0642, 0, 0.3977], ["C", "4i", 0.0904, 0, 0.945], ["C", "4i", 0.188, 0, 0.0269], ["C", "4i", 0.2088, 0, 0.5853], ["C", "4i", 0.234, 0, 0.1729], ["C", "4i", 0.3181, 0, 0.0273], ["C", "4i", 0.3257, 0, 0.2405], ["C", "4i", 0.3429, 0, 0.8195], ["C", "4i", 0.3814, 0, 0.3962], ["H", "4i", -0.0015, 0, 0.3848], ["H", "4i", 0.063, 0, 1.0153], ["H", "4i", 0.2003, 0, 0.2336], ["H", "4i", 0.2179, 0, 0.7816], ["H", "4i", 0.3431, 0, 0.45], ["H", "4i", 0.4337, 0, 0.0264], ["H", "8j", 0.0667, 0.1367, 0.8771], ["H", "8j", 0.0749, 0.1389, 0.3511], ["H", "8j", 0.0758, 0.3642, 0.5717], ["O", "4i", 0.123, 0, 0.5473], ["O", "4i", 0.2375, 0, 0.5056], ["N", "4i", 0.2307, 0, 0.9529], ["N", "4i", 0.2548, 0, 0.7312], ["N", "4i", 0.3679, 0, 0.1668], ["N", "4i", 0.3671, 0, 0.9589], ["S", "4i", 0.4215, 0, 0.7752]], "relaxed_in": "r²SCAN+rVV10", "starting_structure": "a measured one from the Crystallography Open Database"}, "ground_state": {"method": "r²SCAN+rVV10", "program": "dft", "energy_above_hull_meV_per_atom": 173, "magnetic_order": "none"}, "notes_on_the_results": {"notes": ["Without the coupling, neither edge is a threefold level that lies clear of the other bands, so no split-off energy is given.", "The remaining notes are on the crystal's structure and ground state.", "Its volume ends 8% smaller than in the measured structure from which it began. The calculation leaves out thermal and zero-point expansion."]}, "run_times": {"this_property": ["r²SCAN single point, 2 runs (56 atoms): 6 s (24 k-points) and 13 s (72 k-points) on 16 vCPUs (AMD EPYC).", "r²SCAN single point with band energies, 2 runs (56 atoms, 24 k-points): 11 s (bands at 37 k-points) and 14 s (bands at 63 k-points) on 16 vCPUs (AMD EPYC).", "r²SCAN+SOC single point with band energies (56 atoms, 24 k-points, with a search for the band edges over many further k-points): 24 s on 16 vCPUs (AMD EPYC).", "Together these used 18 vCPU-minutes."]}}